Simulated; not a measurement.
{"formula": "HfCoBC", "space_group": "P4/nmm", "property": "electric field gradients and quadrupole couplings", "method": {"name": "r²SCAN", "program": "dft", "known_error": "In our tests on 74 crystals, none a known magnet or with a U, 83 quadrupole couplings lay typically 10% from the measured ones, but small ones can be far off, and in four salts with nearly degenerate d orbitals Fe's Mössbauer splittings were mostly 1.6 to 3 times too large."}, "notes": ["The gradients are for atoms at rest. Vzz is the tensor's principal value of largest size. A coupling is the size of eQVzz/h, for the isotope's tabulated quadrupole moment Q (Stone, IAEA, INDC(NDS)-0833, 2021).", "Spin–orbit coupling is left out, which can move the gradients at and beside Hf. In our tests it moved some heavy elements' by next to nothing, and Bi's in Bi₂Se₃ by over half.", "The gradients are those of the magnetic state, whose order, uneven filling of the orbitals or slight distortion can give a site a gradient or an asymmetry that the structure's symmetry forbids. Where it makes a site's atoms differ, the largest is given. An NQR line leaves out the hyperfine field of that order, which would split it.", "The remaining notes are on the crystal's structure and ground state.", "r²SCAN puts the magnetic metals Cr, Fe and Co too low in energy beside many of their compounds, so one that has been made can seem unstable, most of all where that element is among its competing phases."], "caution": "Some of these results are doubtful; see the notes after them.", "structure": {"origin_choice": 2, "cell": {"a": 3.336, "c": 7.407}, "sites": [["Hf", "2c", 0.25, 0.25, 0.3406], ["Co", "2a", 0.75, 0.25, 0], ["B", "2c", 0.25, 0.25, 0.8473], ["C", "2c", 0.25, 0.25, 0.6367]], "relaxed_in": "r²SCAN", "starting_structure": "a calculated one from the Alexandria database"}, "values": {"sites": {"Hf": {"Vzz_1e21_V_per_m2": -4.42, "asymmetry": 0.0, "isotope": "177Hf", "quadrupole_coupling_size_MHz": 360, "highest_NQR_line_MHz": 77.2}, "Co": {"Vzz_1e21_V_per_m2": 4.11, "asymmetry": 0.0, "isotope": "59Co", "quadrupole_coupling_size_MHz": 41.8, "highest_NQR_line_MHz": 8.95}, "B": {"Vzz_1e21_V_per_m2": -0.91, "asymmetry": 0.0, "Vzz_axis": "along c (towards a neighbouring C)", "isotope": "11B", "quadrupole_coupling_size_MHz": 0.89, "highest_NQR_line_MHz": 0.445}, "C": {"Vzz_1e21_V_per_m2": -1.1, "asymmetry": 0.0}}}, "ground_state": {"method": "r²SCAN", "program": "dft", "energy_above_hull_meV_per_atom": 58, "magnetic_order": "ferromagnetic", "kind_of_order_is_decided_in_this_method": false}, "notes_on_the_results": {"notes": ["By Löwdin's projections, B's p orbital along the axis of Vzz holds 0.93 electrons, and the two across it 0.91 each on average. These counts move charge from anions to cations, so they compare only between sites with like neighbours, and to about 0.03 electron. In our tests an imbalance of under 0.2 electron followed the gradient poorly.", "At Hf, Co and C, a coarser mesh of k-points may change the gradient by up to a quarter, or by 0.04 × 10²¹ V/m² where it is small.", "The remaining notes are on the crystal's structure and ground state.", "The magnetic order is undecided, since the lowest states are too close to rank with confidence. DFT often gives a metal weak moments that the real one lacks, so this one's may not be real."]}, "run_times": {"this_property": ["r²SCAN single point with electric field gradients, 2 runs (8 atoms, spin-polarised): 46 s (2,250 k-points) and 71 s (4,624 k-points) on 16 vCPUs (AMD EPYC).", "r²SCAN single point (8 atoms, 1,152 k-points, spin-polarised): 91 s on 4 vCPUs (AMD EPYC).", "Together these used 37 vCPU-minutes."]}}